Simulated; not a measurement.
{"formula": "Co5Si", "space_group": "Pmmn", "property": "relaxed structure and formation energy", "method": {"name": "r²SCAN", "program": "dft", "known_error": "On magnetic metals in our tests, it missed measured formation enthalpies by 0.08 eV per atom and volumes by 2% on average. Its competing phases and elements may have used any of our builds. Put on one zero, their energies agreed within 0.13 meV per atom in nine of ten, but about one magnetic run in fifty ended in another state."}, "notes": ["A learned potential took the relaxation's first steps, and DFT finished it. No distortion of lower symmetry was looked for, except any that an order of spins or orbitals brings, so the crystal may be unstable against one.", "The hull is built from a list of measured and predicted phases of these elements, in the same method. Most of those were relaxed by a learned potential and then loosely by DFT, which in a few left the potential's cell as it was.", "In our tests the cohesive energies of 22 transition metals missed by 0.4 eV per atom on average, and a compound carries its elements' errors in proportion.", "The states at the Fermi level are averaged over about 0.1 eV.", "A label such as Co1 counts that element's sites, in the structure's order.", "The formation energy is relative to ferromagnetic fcc Co (lower in r²SCAN than its usual form) and diamond Si.", "Our list of phases has no other structure of this formula, so none was compared.", "r²SCAN puts the magnetic metals Cr, Fe and Co too low in energy beside many of their compounds, so one that has been made can seem unstable, most of all where that element is among its competing phases. In our tests, the formation energies of CoSb, Co₂P, Zr₂Co, HfCo₂, FeGe, FeSi and Cr₃Si lay about 0.1 to 0.2 eV per atom above measured ones, but those of Pt's alloys with Cr or Fe (CrPt₃, FePt, FePt₃ and Fe₃Pt) lay about as far below.", "r²SCAN can give a metal moments that are too large, or that the real one lacks, and can choose the wrong order."], "structure": {"origin_choice": 2, "cell": {"a": 3.558, "b": 7.406, "c": 4.933}, "sites": [["Co", "2a", 0.25, 0.25, 0.135], ["Co", "4e", 0.25, 0.5825, 0.1193], ["Co", "4e", 0.25, 0.5823, 0.6229], ["Si", "2a", 0.25, 0.25, 0.6328]], "relaxed_in": "r²SCAN", "before_relaxation": {"source": "a calculated one from the Alexandria database", "space_group": "Pmmn", "origin_choice": 2, "cell": {"a": 3.527, "b": 7.404, "c": 4.941}, "sites": [["Co", "2a", 0.25, 0.25, 0.1231], ["Co", "4e", 0.25, 0.5808, 0.1238], ["Co", "4e", 0.25, 0.5847, 0.6271], ["Si", "2a", 0.25, 0.25, 0.6205]]}}, "values": {"formation_energy_eV_per_atom": -0.088, "energy_above_hull_meV_per_atom": 72, "cohesive_energy_eV_per_atom": 4.8, "band_gap_eV": 0.0, "states_at_fermi_level_per_eV_per_atom": 0.67, "unenhanced_sommerfeld_coefficient_mJ_per_K2_per_mol_of_atoms": 1.58, "density_g_per_cm3": 8.25, "volume_Å3_per_atom": 10.83, "magnetic_order": "ferromagnetic", "kind_of_order_is_decided_in_this_method": true, "net_moment_μB_per_formula_unit": 8.24, "dimensions_of_bonding": 3, "is_polar": false, "nearest_neighbours_Å": {"Co–Co": 2.45, "Co–Si": 2.46}, "neighbours": {"Co1": "2 Si at 2.46 and 2.48 Å and 10 Co (2 at 2.46, 4 at 2.48 and 4 at 2.51 Å) [cuboctahedron]", "Co2": "10 Co at 2.45 to 2.51 Å and 2 Si at 2.49 Å [cuboctahedron]", "Co3": "9 Co at 2.45 to 2.50 Å and 3 Si (1 at 2.46 and 2 at 2.51 Å) [cuboctahedron]", "Si": "12 Co at 2.46 to 2.51 Å [cuboctahedron]"}, "shortest_distances_of_other_pairs_Å": {"Si–Si": 3.56}, "lowest_mixture_of_other_formulas": [{"formula": "Co3Si", "space_group": "Fm-3m", "share_of_atoms": 0.667, "formation_energy_eV_per_atom": -0.24, "structure_is_by_analogy": true}, {"formula": "Co", "share_of_atoms": 0.333}], "energy_above_that_mixture_meV_per_atom": 72}, "notes_on_the_results": {"notes": ["The relaxed crystal is itself among the listed phases, one from Alexandria."]}, "run_times": {"relaxation_and_ground_state": ["The learned potential PET-OMat, first guess at the structure, which DFT may not use (12 atoms): 9 s on 4 vCPUs (Intel Xeon).", "r²SCAN single point, 28 runs: from 9 s (12 atoms, 105 k-points, spin-polarised) to 3.1 min (12 atoms, 700 k-points, spin-polarised) on 4 vCPUs, summing to 20 min.", "r²SCAN single point, 5 runs (24 atoms, spin-polarised, light settings): from 14 s to 27 s (both of those: 120 k-points) on 16 vCPUs, summing to 87 s.", "r²SCAN single point (24 atoms, 360 k-points, spin-polarised): 4 s on one H100 GPU.", "r²SCAN relaxation, 2 runs (12 atoms, spin-polarised): 36 s (700 k-points, 4 steps) and 60 s (288 k-points, 11 steps) on 16 vCPUs (AMD EPYC).", "r²SCAN relaxation, 2 runs (24 atoms, 144 k-points, spin-polarised): 5 s (8 steps) and 5 s (9 steps) on one H100 GPU.", "r²SCAN single point, with its SCF unconverged, 4 runs (spin-polarised, light settings): from 3.5 min to 6.6 min (both of those: 12 atoms, 240 k-points) on 4 vCPUs, summing to 18 min.", "r²SCAN single point, 4 runs (spin-polarised, light settings): from 2.0 min (12 atoms, 240 k-points) to 4.9 min (24 atoms, 120 k-points) on 16 vCPUs, summing to 13 min.", "r²SCAN single point (24 atoms, 120 k-points, spin-polarised, light settings): 69 s on one H100 GPU.", "r²SCAN single point with band energies (12 atoms, 700 k-points, bands at 293 k-points, spin-polarised): 37 s on 16 vCPUs (AMD EPYC).", "Together these used 6.8 vCPU-hours and 84 s of an H100."]}}